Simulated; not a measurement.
{"formula": "C10H8N6", "space_group": "P2_1", "property": "electric field gradients and quadrupole couplings", "method": {"name": "r²SCAN+rVV10", "program": "dft", "known_error": "In our tests on 74 crystals, 83 quadrupole couplings of various elements lay typically 10% from the measured ones, and within 25% four times in five, though small ones can be far off."}, "notes": ["The gradients are for atoms at rest. Vzz is the tensor's principal value of largest size. A coupling is the size of eQVzz/h, for the isotope's tabulated quadrupole moment Q (Stone, IAEA, INDC(NDS)-0833, 2021). A site's number counts its element's sites in the structure's order.", "Our tests had no ²H, and no ¹⁴N in a molecule. Where water or a CH₃, NH₃ or NH₄ group turns, a measured coupling is an average, and can be far smaller.", "The remaining notes are on the crystal's structure and ground state.", "In a crystal of molecules, the gap in r²SCAN+rVV10 was typically 35 to 45% narrower than by G₀W₀ in our tests."], "caution": "Some of these results are doubtful; see the notes after them.", "structure": {"cell": {"a": 3.586, "b": 16.303, "c": 7.693, "beta": 96.97}, "sites": [["C", "2a", 0.0444, 0, 0.4845], ["C", "2a", 0.0848, 0.5551, 0.6582], ["C", "2a", 0.0923, 0.5307, 0.8327], ["C", "2a", 0.205, 0.634, 0.6204], ["C", "2a", 0.2132, 0.5844, 0.9669], ["C", "2a", 0.3239, 0.6884, 0.7537], ["C", "2a", 0.3249, 0.6633, 0.9267], ["C", "2a", 0.3621, 0.8001, 0.0704], ["C", "2a", 0.3459, 0.2674, 0.6777], ["C", "2a", 0.3742, 0.1969, 0.7738], ["H", "2a", 0.0039, 0.4696, 0.8656], ["H", "2a", 0.2093, 0.6523, 0.4853], ["H", "2a", 0.2138, 0.5654, 0.1019], ["H", "2a", 0.2127, 0.8332, 0.9617], ["H", "2a", 0.3027, 0.8971, 0.3593], ["H", "2a", 0.217, 0.2766, 0.5448], ["H", "2a", 0.2763, 0.1351, 0.7463], ["H", "2a", 0.4167, 0.7495, 0.7237], ["N", "2a", 0.0145, 0.0117, 0.6534], ["N", "2a", 0.1654, 0.9449, 0.7376], ["N", "2a", 0.2114, 0.9273, 0.4687], ["N", "2a", 0.2854, 0.8938, 0.6283], ["N", "2a", 0.4401, 0.7184, 0.0651], ["N", "2a", 0.4876, 0.8312, 0.2246]], "relaxed_in": "r²SCAN+rVV10", "starting_structure": "a measured one from the Crystallography Open Database"}, "values": {"sites": {"C1": {"Vzz_1e21_V_per_m2": -2.16, "asymmetry": 0.47}, "C2": {"Vzz_1e21_V_per_m2": -1.89, "asymmetry": 1.0}, "C3": {"Vzz_1e21_V_per_m2": 3.04, "asymmetry": 0.12}, "C4": {"Vzz_1e21_V_per_m2": 3.02, "asymmetry": 0.13}, "C5": {"Vzz_1e21_V_per_m2": 2.87, "asymmetry": 0.29}, "C6": {"Vzz_1e21_V_per_m2": 2.67, "asymmetry": 0.24}, "C7": {"Vzz_1e21_V_per_m2": -3.15, "asymmetry": 0.21}, "C8": {"Vzz_1e21_V_per_m2": -2.22, "asymmetry": 0.27}, "C9": {"Vzz_1e21_V_per_m2": -1.88, "asymmetry": 0.19}, "C10": {"Vzz_1e21_V_per_m2": -2.63, "asymmetry": 0.58}, "H1": {"Vzz_1e21_V_per_m2": 2.85, "asymmetry": 0.08, "isotope": "2H", "quadrupole_coupling_size_MHz": 0.197, "highest_NQR_line_MHz": 0.152}, "H2": {"Vzz_1e21_V_per_m2": 2.84, "asymmetry": 0.05, "isotope": "2H", "quadrupole_coupling_size_MHz": 0.196, "highest_NQR_line_MHz": 0.149}, "H3": {"Vzz_1e21_V_per_m2": 2.71, "asymmetry": 0.07, "isotope": "2H", "quadrupole_coupling_size_MHz": 0.187, "highest_NQR_line_MHz": 0.144}, "H4": {"Vzz_1e21_V_per_m2": 2.79, "asymmetry": 0.11, "isotope": "2H", "quadrupole_coupling_size_MHz": 0.193, "highest_NQR_line_MHz": 0.15}, "H5": {"Vzz_1e21_V_per_m2": 1.87, "asymmetry": 0.25, "isotope": "2H", "quadrupole_coupling_size_MHz": 0.129, "highest_NQR_line_MHz": 0.105}, "H6": {"Vzz_1e21_V_per_m2": 2.93, "asymmetry": 0.09, "isotope": "2H", "quadrupole_coupling_size_MHz": 0.203, "highest_NQR_line_MHz": 0.156}, "H7": {"Vzz_1e21_V_per_m2": 2.77, "asymmetry": 0.11, "isotope": "2H", "quadrupole_coupling_size_MHz": 0.192, "highest_NQR_line_MHz": 0.149}, "H8": {"Vzz_1e21_V_per_m2": 2.75, "asymmetry": 0.08, "isotope": "2H", "quadrupole_coupling_size_MHz": 0.19, "highest_NQR_line_MHz": 0.147}, "N1": {"Vzz_1e21_V_per_m2": -8.59, "asymmetry": 0.47, "Vzz_axis": "at 42° to its shortest bond (to C)", "isotope": "14N", "quadrupole_coupling_size_MHz": 4.25, "highest_NQR_line_MHz": 3.68}, "N2": {"Vzz_1e21_V_per_m2": -9.64, "asymmetry": 0.36, "Vzz_axis": "at 54° to its shortest bond (to N)", "isotope": "14N", "quadrupole_coupling_size_MHz": 4.76, "highest_NQR_line_MHz": 4.0}, "N3": {"Vzz_1e21_V_per_m2": 5.09, "asymmetry": 0.56, "Vzz_axis": "at 79° to the line to its nearest atom, an H", "isotope": "14N", "quadrupole_coupling_size_MHz": 2.51, "highest_NQR_line_MHz": 2.24}, "N4": {"Vzz_1e21_V_per_m2": -8.93, "asymmetry": 0.65, "Vzz_axis": "at 46° to its shortest bond (to N)", "isotope": "14N", "quadrupole_coupling_size_MHz": 4.41, "highest_NQR_line_MHz": 4.03}, "N5": {"Vzz_1e21_V_per_m2": -4.74, "asymmetry": 0.17, "Vzz_axis": "at 89° to its shortest bond (to C)", "isotope": "14N", "quadrupole_coupling_size_MHz": 2.34, "highest_NQR_line_MHz": 1.86}, "N6": {"Vzz_1e21_V_per_m2": -6.88, "asymmetry": 0.17, "Vzz_axis": "at 52° to its shortest bond (to C)", "isotope": "14N", "quadrupole_coupling_size_MHz": 3.4, "highest_NQR_line_MHz": 2.7}}}, "ground_state": {"method": "r²SCAN+rVV10", "program": "dft", "energy_above_hull_meV_per_atom": 249, "magnetic_order": "none"}, "notes_on_the_results": {"notes": ["By Löwdin's projections, N1's p orbital along the axis of Vzz holds 1.54 electrons, and the two across it 1.12 each on average; N2's p orbital along the axis of Vzz holds 1.49 electrons, and the two across it 1.04 each on average; N4's p orbital along the axis of Vzz holds 1.48 electrons, and the two across it 1.06 each on average. These counts move charge from anions to cations, so they compare only between sites with like neighbours, and to about 0.03 electron. In our tests such counts followed large changes of a gradient, but not always those of about 10%.", "Where the asymmetry is near 1, Vzz's sign and axis say little.", "The remaining notes are on the crystal's structure and ground state.", "Its volume ends 6% smaller than in the measured structure from which it began. The calculation leaves out thermal and zero-point expansion."]}, "run_times": {"this_property": ["r²SCAN+rVV10 single point with electric field gradients (48 atoms, 108 k-points): 24 s on 16 vCPUs (AMD EPYC).", "r²SCAN+rVV10 single point (48 atoms, 108 k-points): 29 s on 16 vCPUs (AMD EPYC).", "Together these used 14 vCPU-minutes."]}}